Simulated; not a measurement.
{"property": "how strain changes a hop's barrier", "host": "C54 TiSi2", "formula": "TiSi2", "defect": "an interstitial N", "symbol": "N_i", "method": "Plane-wave PAW DFT, in a supercell of 96 sites with 4×4×4 k-points, Methfessel–Paxton smearing of 0.2 eV and the defect's own symmetry, at 0 K and without vibrations, dispersion or spin–orbit coupling. The starts are the lowest form and the highest saddle of the lowest path for long-range travel that a search with elastic bands had found in r²SCAN, without strain and with an older build. PBEsol relaxed the atoms to 0.005 eV/Å without strain, and to 0.01 at each strain of the series. The saddle, to twice those forces, came from a minimum-mode search on 2×2×2 k-points that tested its curvature and order once but not its ends, and was mostly followed by relaxations across that mode and our own Newton steps along it. r²SCAN and RPBE each moved the atoms again, without strain. Each method has its own lattice and elastic constants, and its cutoff's middle is 510 eV in PBEsol, 570 eV in r²SCAN and 510 eV in RPBE. Each relaxed cell was searched for lower electronic states of that symmetry. A strained one starts from the unstrained structure and magnetic order, so another form may come lower under strain. Dipoles come from the stress less the perfect supercell's, averaged over the defect's own symmetry.", "known_error": "This kind missed its check against measurements. The main methods missed five measured migration volumes, all small and four of them in metals, by 93% of their mean size on average, and one in its sign. PBEsol came within 15% on average of ten activation volumes of diffusion in Cu, Ag, Au and Al, but those are mostly the vacancy's formation. Five interstitials' anisotropies at rest in bcc metals came within 4% on average, though four were measured only as one range. No compound or saddle's anisotropy was checked. The k-mesh suits the barrier and the migration volume, in which its error mostly cancels, but is coarse for each state's own relaxation volume and dipole. ", "definitions": "Strain and stress are positive in tension. The conventional cell's a lies along x and its b in the plane of x and y, and tensors are listed as xx, yy, zz, yz, xz and xy. The elastic dipole is minus the formation energy's slope in the strain, with the atoms' chemical potentials fixed. The relaxation volume is that energy's slope in the pressure, where 1 Å³ is 6.24 meV/GPa. It's the crystal's change of volume at a fixed number of sites. An atom's listed neighbours are only its nearest, and may leave out bonds that are over about a tenth longer. The barrier is the saddle's energy over the lowest form's, which needn't lie beside it, and leaves out the defect's formation. The migration dipole is the saddle's less the mean over the lowest form's orientations, and a positive migration volume means that pressure raises the barrier. Under biaxial strain the crystal is a film on the named plane with a free face, and under uniaxial stress a bar along the named direction with free sides, both by linear elasticity.", "notes": ["In this host the slopes under biaxial strain or uniaxial stress may depend on the k-mesh. In three of eight repeats on a finer k-mesh in non-cubic metals, a single defect's slope under biaxial strain or uniaxial stress moved by 12 to 17%, while its volume held.", "Another saddle on the path lay within 0.15 eV of this one, and could become the highest under strain.", "Another path's top lay within 0.15 eV of this saddle, and could come lower under strain.", "Without strain, one such path runs only along one line, or any equivalent one, and the search found none as low that spreads further.", "At a biaxial strain of -2% in PBEsol, the saddle may have changed its form, as an atom moved 0.36 Å."], "host_crystal": {"space_group": "Fddd", "a_b_c_Å": {"PBEsol": [4.76, 8.179, 8.5], "r²SCAN": [4.779, 8.228, 8.52], "RPBE": [4.836, 8.32, 8.61]}, "volume_per_atom_Å3": {"PBEsol": 13.79, "r²SCAN": 13.96, "RPBE": 14.44}, "bulk_modulus_GPa": {"PBEsol": 151, "r²SCAN": 147, "RPBE": 134}, "elastic_constants_in_PBEsol_GPa": {"C11": 336, "C12": 31, "C13": 87, "C22": 338, "C23": 27, "C33": 428, "C44": 76, "C55": 111, "C66": 124}}, "lowest_form": {"structure_in_PBEsol": {"point_group_within_0.04_Å": "2", "in_words": "One N lies between the sites, with 2 Si at 1.74 Å, 1 Ti at 1.88 Å and 2 Ti at 2.27 Å. The host's other largest moves are Si by 0.34 Å and Si by 0.34 Å.", "nearest_atoms_Å": ["N 0.00 0.00 0.00", "Si 1.35 -0.93 0.58", "Si -1.35 0.93 0.58", "Ti 0.00 0.00 -1.88", "Ti -1.13 -1.93 0.38", "Ti 1.13 1.93 0.38"]}, "Bader_charges_and_volumes_in_PBEsol": "N -2.15 e and 11.3 Å³; the perfect host's Si -0.54 e and 15.6 Å³; the perfect host's Ti +1.08 e and 10.2 Å³", "elastic_dipole_eV": {"PBEsol": [5.9, 1.8, 18.1, 0.0, 0.0, -3.6], "r²SCAN": [5.7, 2.7, 19.0, 0.0, 0.0, -3.0], "RPBE": [5.6, 2.7, 17.3, 0.0, 0.0, -2.9]}, "relaxation_volume_Å3": {"PBEsol": 7.9, "r²SCAN": 8.5, "RPBE": 8.8}}, "saddle": {"structure_in_PBEsol": {"point_group_within_0.04_Å": "1", "in_words": "One N lies between the sites, with 3 Si at 1.78 to 1.92 Å and 1 Ti at 2.03 Å. The host's other largest moves are Si by 0.42 Å.", "nearest_atoms_Å": ["N 0.00 0.00 0.00", "Si -0.78 -0.35 1.56", "Si 0.73 -1.26 -1.03", "Si 0.61 1.67 -0.71", "Ti -1.85 0.30 -0.79"]}, "Bader_charges_and_volumes_in_PBEsol": "N -2.22 e and 11.5 Å³", "elastic_dipole_eV": {"PBEsol": [7.1, 2.1, 13.6, 3.1, 1.4, 2.6], "r²SCAN": [8.4, 2.8, 13.8, 3.5, 2.0, 2.6], "RPBE": [8.0, 3.4, 12.7, 3.3, 1.5, 2.1]}, "relaxation_volume_Å3": {"PBEsol": 7.2, "r²SCAN": 8.2, "RPBE": 8.8}}, "hop": {"largest_moves_between_its_ends": "N by (-0.7, 0.7, -0.1) Å", "barrier_eV": {"PBEsol": 0.86, "r²SCAN": 0.92, "RPBE": 0.83}, "migration_dipole_eV": {"PBEsol": [1.2, 0.3, -4.5, 3.1, 1.4, 2.6], "r²SCAN": [2.6, 0.2, -5.2, 3.5, 2.0, 2.6], "RPBE": [2.4, 0.6, -4.6, 3.3, 1.5, 2.1]}, "migration_volume_Å3": {"PBEsol": -0.6, "r²SCAN": -0.3, "RPBE": -0.1}, "slopes_of_the_barrier": {"meV_per_%_of_biaxial_strain": {"(0 0 1)": {"PBEsol": -27, "r²SCAN": -41, "RPBE": -43}}, "meV_per_%_of_strain_under_uniaxial_stress": {"[1 0 0]": {"PBEsol": -21, "r²SCAN": -37, "RPBE": -33}}}, "classical_rates_with_an_assumed_prefactor_of_1e13_per_s": {"at_400_°C": {"log10_of_hops_per_s": {"PBEsol": 6.6, "r²SCAN": 6.1, "RPBE": 6.8}, "factor_at_1_GPa_of_pressure": {"PBEsol": 1.1, "r²SCAN": 1.0, "RPBE": 1.0}, "range_of_the_methods_in_decades": 0.7}}}, "agreement_of_the_methods": "Each of the defect's volumes and slopes has 3 methods. Of the 5 that aren't close to zero, they agree on every sign, and their range is a median 37% of the largest size.", "series_in_PBEsol": {"hydrostatic_pressure": {"volume_change_%": [-1.5, 0.0, 1.5], "pressure_GPa": [2.35, 0.0, -2.19], "lowest_form": {"mean_distance_from_N_to_its_2_nearest_Si_Å": [1.737, 1.742, 1.748]}, "saddle": {"mean_distance_from_N_to_its_3_nearest_Si_Å": [1.825, 1.827, 1.828]}, "barrier_eV": [0.847, 0.859, 0.866]}, "biaxial_strain_on_(0 0 1)": {"strain_%": [-2.0, -1.0, 0.0, 1.0, 2.0], "stress_GPa": [-7.89, -3.73, 0.0, 3.33, 6.28], "volume_change_per_unit_strain": 1.73, "lowest_form": {"mean_distance_from_N_to_its_2_nearest_Si_Å": [1.732, 1.737, 1.742, 1.748, 1.753]}, "saddle": {"mean_distance_from_N_to_its_3_nearest_Si_Å": [1.851, 1.829, 1.827, 1.825, 1.825]}, "barrier_eV": [0.849, 0.877, 0.859, 0.822, 0.76]}, "uniaxial_stress_along_[1 0 0]": {"strain_%": [-1.0, 0.0, 1.0], "stress_GPa": [-3.27, 0.0, 3.06], "volume_change_per_unit_strain": 0.73, "lowest_form": {"mean_distance_from_N_to_its_2_nearest_Si_Å": [1.739, 1.742, 1.745]}, "saddle": {"mean_distance_from_N_to_its_3_nearest_Si_Å": [1.83, 1.827, 1.824]}, "barrier_eV": [0.878, 0.859, 0.836]}}, "run_times": ["PBEsol relaxation and search for lower states of the perfect supercell, in the DFT code (96 atoms): 94 s on 32 vCPUs (AMD EPYC).", "PBEsol relaxation and search for lower states, in the DFT code (97 atoms): 227 s on 32 vCPUs (AMD EPYC).", "PBEsol relaxations and searches for lower states under strain of the perfect supercell, in the DFT code, 3 runs (96 atoms): 203 to 363 s each on 32 vCPUs (AMD EPYC).", "PBEsol relaxations and searches for lower states under strain, in the DFT code, 3 runs (97 atoms): 649 to 1,269 s each on 32 vCPUs (AMD EPYC).", "PBEsol saddle search, in the DFT code (97 atoms): 169 s on 32 vCPUs (AMD EPYC).", "PBEsol saddle search and search for lower states, in the DFT code (97 atoms): 311 s on 32 vCPUs (AMD EPYC).", "PBEsol saddle searches and searches for lower states under strain, in the DFT code, 3 runs (97 atoms): 635 to 4,309 s each on 32 vCPUs (AMD EPYC).", "r²SCAN relaxation and search for lower states of the perfect supercell, in the DFT code (96 atoms): 141 s on 32 vCPUs (AMD EPYC).", "r²SCAN relaxation and search for lower states, in the DFT code (97 atoms): 541 s on 32 vCPUs (AMD EPYC).", "r²SCAN saddle search and search for lower states, in the DFT code (97 atoms): 964 s on 32 vCPUs (AMD EPYC).", "RPBE relaxation and search for lower states of the perfect supercell, in the DFT code (96 atoms): 83 s on 32 vCPUs (AMD EPYC).", "RPBE relaxation and search for lower states, in the DFT code (97 atoms): 288 s on 32 vCPUs (AMD EPYC).", "RPBE saddle search and search for lower states, in the DFT code (97 atoms): 402 s on 32 vCPUs (AMD EPYC)."]}